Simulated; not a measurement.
{"formula": "Ba3NiSn4", "space_group": "Pmmn", "property": "Bader charges", "method": {"name": "r²SCAN, with Bader's analysis of the density", "program": "our DFT code", "known_error": "In our tests on over 100 crystals, our DFT code's and VASP's mean charges of an element differed by 0.01 e in the median, and by about 0.3 e at most, in perchlorates, where our DFT code's match a calculation with all the electrons."}, "notes": ["Sites are numbered by element in the order of the structure's list, and are given only where an element's atoms differ by 0.05 e or more.", "A Bader charge is not an oxidation state: in a salt it's usually smaller, and in an alloy it also counts how the atoms share the space.", "Our own script averages the atoms' charges, and gives any maximum of the density on a bond between two like atoms of a non-metal or metalloid to those atoms.", "Electrons between the atoms, as in an electride, count as an atom's unless the density has a maximum there.", "The values leave out spin–orbit coupling."], "values": {"mean_charges_e": {"Ba": 1.17, "Ni": -0.64, "Sn": -0.72}, "charges_of_unlike_sites_e": {"Ba1": 1.23, "Ba2": 1.15, "Sn1": -0.79, "Sn2": -0.65}, "mean_basin_volumes_Å3": {"Ba": 30.9, "Ni": 19.8, "Sn": 37.9}}, "structure": {"origin_choice": 2, "cell": {"a": 6.631, "b": 12.597, "c": 6.318}, "sites": [["Ba", "2a", 0.25, 0.25, 0.037], ["Ba", "4e", 0.25, 0.5017, 0.6663], ["Ni", "2b", 0.25, 0.75, 0.8284], ["Sn", "4e", 0.25, 0.6226, 0.1503], ["Sn", "4f", 0.5217, 0.25, 0.5097]], "relaxed_in": "r²SCAN", "starting_structure": "a calculated one from the Alexandria database"}, "ground_state": {"method": "r²SCAN", "program": "our DFT code", "energy_above_hull_meV_per_atom": 122, "magnetic_order": "none"}, "run_times": {"this_property": ["Our DFT code, r²SCAN single point with Bader charges (16 atoms, 180 k-points): 27 s on 16 vCPUs (Intel Xeon)."]}}